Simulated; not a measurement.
{"formula": "SrCO3", "space_group": "R-3c", "property": "band gap", "method": {"name": "HSE06, without phonons or spin–orbit coupling, but for the values that name the coupling", "program": "dft"}, "notes": ["Coordinates of k are in the reciprocal axes of the conventional cell."], "structure": {"cell": {"a": 5.205, "c": 18.419}, "sites": [["Sr", "6b", 0, 0, 0], ["C", "6a", 0, 0, 0.25], ["O", "18e", 0.2473, 0, 0.25]], "relaxed_in": "r²SCAN", "starting_structure": "a calculated one from the Materials Project"}, "values": {"band_gap_eV": 6.56, "gap_type": "indirect", "valence_top_at": "zone-boundary point k = (0, 0.5, 1)", "conduction_bottom_at": "Γ", "least_direct_gap_eV": 6.69, "least_direct_gap_at": "Γ", "band_gap_with_spin_orbit_eV": 6.56}, "ground_state": {"method": "r²SCAN", "program": "dft", "energy_above_hull_meV_per_atom": 53, "band_gap_eV": 5.34, "magnetic_order": "none"}, "notes_on_the_results": {"notes": ["Spin–orbit coupling doesn't change the gap in r²SCAN on this structure, and so is taken not to change HSE06's.", "The remaining notes are on the crystal's structure and ground state.", "The crystal lies 53 meV per atom above another structure of this formula, a measured one (COD 9008198) in space group Pnma."], "on_the_method": {"known_error": "In our tests on 19 crystals other than halides to which it gave over 6 eV, HSE06 missed the measured gap, mostly an edge of absorption, by 0.65 eV on average, and was usually too narrow."}}, "run_times": {"this_property": ["HSE06 single point with band energies (10 atoms, 36 k-points, bands at 2 k-points): 11 s on 16 vCPUs (Intel Xeon).", "r²SCAN+SOC single point with band energies (10 atoms, 108 k-points, with a search for the band edges over many further k-points): 10 s on 16 vCPUs (Intel Xeon).", "Together these used 5.6 vCPU-minutes.", "Of these, the runs added for a study of the band edges with spin–orbit coupling (methods run: r²SCAN+SOC) used 2.7 vCPU-minutes.", "A calculation may also rest on runs that weren't added for it."]}}